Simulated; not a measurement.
{"formula": "C6H4Cl2N2Ni", "space_group": "Pnma", "property": "relaxed structure and formation energy", "method": {"name": "r²SCAN+rVV10", "program": "dft", "known_error": "On molecular and organic crystals with hydrogen in our tests, none with a Hubbard U, it put 14 formation energies 0.1 eV per atom below their measured enthalpies, and made volumes 5% too small, on average. Its competing phases and elements may have used any of our builds. Put on one zero, their energies agreed within 0.13 meV per atom in nine of ten, but about one magnetic run in fifty ended in another state."}, "notes": ["DFT took every step of the relaxation. No distortion of lower symmetry was looked for, except any that an order of spins or orbitals brings, so the crystal may be unstable against one.", "The hull is built from a list of measured and predicted phases of these elements, in the same method. Most of those were relaxed by a learned potential and then loosely by DFT, which in a few left the potential's cell as it was.", "In our tests the cohesive energies of 22 transition metals missed by 0.4 eV per atom on average, and a compound carries its elements' errors in proportion.", "The formation energy leaves out zero-point energy, which matters with so much hydrogen.", "An organic compound can lie far above the hull and still keep, since its bonds change only over high barriers.", "The groups are judged by their atoms' distances, and leave out bonds to metals.", "A label such as C1 counts that element's sites, in the structure's order.", "The formation energy is relative to ferromagnetic fcc Ni, graphite, N₂ molecules, H₂ molecules and Cl₂ molecules.", "Another structure of this formula may hold other molecules, as an isomer does, and then isn't a form of the same compound.", "Without a U, the gap in r²SCAN+rVV10 of a compound with moments on an open d shell can be several times too narrow.", "r²SCAN+rVV10 can choose the wrong magnetic order, or give one to a crystal that really has none."], "caution": "Some of these results are doubtful; see the notes after them.", "structure": {"cell": {"a": 15.461, "b": 3.511, "c": 14.072}, "sites": [["Ni", "4c", 0.0092, 0.25, 0.1108], ["C", "4c", 0.0753, 0.25, 0.3078], ["C", "4c", 0.1103, 0.25, 0.4772], ["C", "4c", 0.1371, 0.25, 0.3804], ["C", "4c", 0.183, 0.25, 0.1941], ["C", "4c", 0.225, 0.25, 0.3569], ["C", "4c", 0.2477, 0.25, 0.2618], ["N", "4c", 0.0899, 0.25, 0.5563], ["N", "4c", 0.0986, 0.25, 0.2165], ["H", "4c", 0.0067, 0.25, 0.3237], ["H", "4c", 0.1982, 0.25, 0.119], ["H", "4c", 0.2743, 0.25, 0.4117], ["H", "4c", 0.3147, 0.25, 0.24], ["Cl", "4c", 0.07, 0.25, 0.8188], ["Cl", "4c", 0.4127, 0.25, 0.5261]], "relaxed_in": "r²SCAN+rVV10", "before_relaxation": {"source": "a measured one from the Crystallography Open Database", "space_group": "Pnma", "cell": {"a": 15.903, "b": 3.533, "c": 14.081}, "sites": [["Ni", "4c", 0.0163, 0.25, 0.1113], ["C", "4c", 0.0935, 0.25, 0.3059], ["C", "4c", 0.1348, 0.25, 0.4696], ["C", "4c", 0.1581, 0.25, 0.3713], ["C", "4c", 0.1901, 0.25, 0.1824], ["C", "4c", 0.2404, 0.25, 0.3446], ["C", "4c", 0.2563, 0.25, 0.2457], ["N", "4c", 0.1051, 0.25, 0.5446], ["N", "4c", 0.1118, 0.25, 0.2149], ["H", "4c", 0.0337, 0.25, 0.3268], ["H", "4c", 0.2006, 0.25, 0.1121], ["H", "4c", 0.2848, 0.25, 0.3945], ["H", "4c", 0.3137, 0.25, 0.2196], ["Cl", "4c", 0.06, 0.25, 0.8079], ["Cl", "4c", 0.4117, 0.25, 0.521]]}}, "values": {"formation_energy_eV_per_atom": -0.153, "energy_above_hull_meV_per_atom": 256, "cohesive_energy_eV_per_atom": 5.0, "band_gap_eV": 2.4, "gap_is_direct": false, "least_direct_gap_eV": 2.6, "density_g_per_cm3": 2.03, "volume_Å3_per_atom": 12.73, "magnetic_order": "antiferromagnetic", "kind_of_order_is_decided_in_this_method": false, "net_moment_μB_per_formula_unit": 0.0, "covalent_groups_of_non_metals_per_formula_unit": {"C6H4N2": 1}, "dimensions_of_bonding": 1, "is_polar": false, "nearest_neighbours_Å": {"C–H": 1.08, "C–N": 1.16, "C–C": 1.38, "Ni–N": 2.03, "Ni–Cl": 2.36}, "neighbours": {"Ni": "1 N at 2.03 Å and 5 Cl (2 at 2.36 and 3 at 2.44 Å) [NiNCl₅ octahedron, angles 85 to 96°]", "C1 and C4": "1 H at 1.08 Å, 1 N at 1.33 to 1.34 Å and 1 C at 1.38 to 1.40 Å (N–C–C 121 to 123°)", "C2": "1 N at 1.16 Å and 1 C at 1.42 Å (N–C–C 179°)", "C3": "3 C (2 at 1.40 and 1 at 1.42 Å)", "C5 and C6": "1 H at 1.08 Å and 2 C at 1.38 to 1.40 Å (C–C–C 118 to 119°)", "N1": "1 C at 1.16 Å", "N2": "2 C at 1.33 and 1.34 Å (119° apart) and 1 Ni at 2.03 Å", "H1, H2, H3 and H4": "1 C at 1.08 Å", "Cl1": "2 Ni at 2.36 Å (96° apart)", "Cl2": "3 Ni at 2.44 Å"}, "shortest_distances_of_other_pairs_Å": {"Ni–Ni": 3.51}, "lowest_mixture_of_other_formulas": [{"formula": "Ni(NH3)2Cl2", "space_group": "C2", "share_of_atoms": 0.489, "formation_energy_eV_per_atom": -0.678, "structure_is_from": "the Materials Project"}, {"formula": "C", "share_of_atoms": 0.4}, {"formula": "NiCl2", "space_group": "R-3m", "share_of_atoms": 0.067, "formation_energy_eV_per_atom": -1.129, "structure_is_from": "the Materials Project"}, {"formula": "N2", "space_group": "P4_2/mnm", "share_of_atoms": 0.044, "formation_energy_eV_per_atom": -0.047, "structure_is_from": "the Materials Project"}], "energy_above_that_mixture_meV_per_atom": 256}, "measured": ["Measured at 298 K: a = 15.903 Å, b = 3.533 Å and c = 14.081 Å (Heine et al., CrystEngComm, 2019; COD 7232987). The relaxed volume is 3.5% smaller. In the measured cell, the relaxed fractional coordinates put the farthest atom 0.43 Å from its measured place.", "Measured: volume 13.18 Å³/atom (298 K, diffraction)."], "notes_on_the_results": {"notes": ["In a separate calculation of its elastic constants at 0 K, a strain lowered the structure's energy, so it came out mechanically unstable. These values are for it undistorted.", "Through its 1 N and 5 Cl, Ni shares edges with 4 Ni. That count leaves out C.", "The strongest bonds, judged by their lengths, form chains, and the shortest contact between those is H–Cl at 2.68 Å. Between atoms other than H it is C–Cl at 3.42 Å.", "Started from a learned potential's guess instead, DFT ends with 60 of the 60 atoms over 0.15 Å from the places that are given, by up to 1.07 Å for N, in a cell that is strained by up to 3%, and with other spins. That is 70 meV lower for all 60 atoms together.", "Another structure of this formula, in space group Amm2, lies 7 meV per atom below the crystal. That structure has a formation energy of −0.160 eV per atom and 12.9 Å³ per atom, and is listed with 15 atoms in its primitive cell. On its own mesh of k-points, that structure's gap is 1.8 eV in r²SCAN+rVV10 (a full calculation may find another magnetic order, and a gap that differs by about 1 eV).", "The magnetic order is undecided, since the lowest states are too close to rank with confidence.", "The band gap is indirect, from the zone-boundary point k = (0, 0, 0.5) to the zone-boundary point k = (0, 0.5, 0). The least direct gap lies at a point near k = (0.26, 0.18, 0.43). Here k is in the reciprocal axes of the conventional cell."]}, "run_times": {"relaxation_and_ground_state": ["The learned potential PET-OMat, first guess at the structure, which DFT may not use (60 atoms): 20 s on 4 vCPUs (AMD EPYC).", "r²SCAN+rVV10 single point, 30 runs: from 10 s (60 atoms, 20 k-points, light settings) to 39 s (120 atoms, 8 k-points, spin-polarised, light settings) on 16 vCPUs (AMD EPYC), summing to 11 min.", "r²SCAN+rVV10 relaxation, 7 runs (60 atoms, spin-polarised): from 27 s (8 k-points, 7 steps) to 74 s (20 k-points, 12 steps) on 16 vCPUs (AMD EPYC), summing to 5.5 min.", "r²SCAN+rVV10 single point with band energies, 3 runs (60 atoms, 56 k-points, spin-polarised): from 59 s (bands at 20 k-points) to 78 s (bands at 46 k-points) on 16 vCPUs (AMD EPYC), summing to 3.5 min.", "Together these used 5.2 vCPU-hours."]}}